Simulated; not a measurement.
{"formula": "KFeSe2", "space_group": "C2/c", "property": "refractive index and optical absorption", "method": {"name": "r²SCAN+rVV10 by independent particles, moved to HSE06's gap, without excitons, local fields, phonons or spin–orbit coupling", "program": "dft", "known_error": "We have no test on magnets, and in our tests on 54 other crystals with direct gaps over 1.2 eV, it missed the refractive index measured below the gap by 3% on average."}, "notes": ["In a magnet one shift for all transitions is crude, and those within an ion's own shell, which colour many such crystals, are missing.", "HSE06 can open a false gap in a magnetic chalcogenide, pnictide or intermetallic compound of V, Cr, Fe, Co or Ni that is really a metal, or make a real gap far too wide: in one of our tests three times the measured one.", "The onsets share the error of HSE06's gap. In our tests on 44 magnetic insulators of 3d metals, HSE06 missed the measured gap, mostly an edge of absorption, by 0.7 eV on average, and was usually too wide.", "Coordinates of k are in the reciprocal axes of the conventional cell.", "The remaining notes are on the crystal's structure and ground state.", "Without a U, the gap in r²SCAN+rVV10 of a compound with moments on an open d shell can be several times too narrow.", "r²SCAN+rVV10 can choose the wrong magnetic order, or give one to a crystal that really has none."], "values": {"refractive_index_at_long_wavelengths": 2.45, "electronic_permittivity": 6.03, "refractive_index_at_589_nm": 2.92, "refractive_index_at_589_nm_by_polarisation": {"along b": 2.72, "at 49° from a": 2.86, "at 25° from c": 3.17}, "birefringence_at_long_wavelengths": 0.239, "birefringence_at_589_nm": 0.447, "abbe_number": null, "onset_of_direct_absorption_at_1_per_μm_eV": 2.2, "onset_above_band_gap_eV": 0.23, "onset_of_direct_absorption_at_10_per_μm_eV": 2.56, "direct_absorption_at_589_nm_per_μm": 0, "efficiency_of_an_ideal_solar_cell_0.5_μm_thick_by_direct_absorption_percent": 15.9}, "structure": {"cell": {"a": 7.244, "b": 11.594, "c": 5.636, "beta": 113.94}, "sites": [["K", "4e", 0, 0.1382, 0.25], ["Fe", "4e", 0, 0.5037, 0.25], ["Se", "8f", 0.2027, 0.3855, 0.1116]], "relaxed_in": "r²SCAN+rVV10", "starting_structure": "a calculated one from the Materials Project"}, "ground_state": {"method": "r²SCAN+rVV10", "program": "dft", "energy_above_hull_meV_per_atom": 0, "magnetic_order": "antiferromagnetic"}, "notes_on_the_results": {"notes": ["Every transition is moved up by 0.99 eV, which makes the least direct gap 2.20 eV, as in HSE06. The band gap in HSE06 is 1.98 eV, and without phonons nothing is absorbed between the two.", "The transition across r²SCAN+rVV10's least direct gap, at a point near k = (0.15, 0, −0.46), is weak: its Kane energy 2|p|²/m is 0.25 eV, as a mean over polarisations. No transition at that point up to 3.0 eV higher has a mean Kane energy of 1 eV.", "Some polarisation reaches 1 per μm at 2.20 eV, and at 2.47 eV all of them do, a spread of 0.26 eV. The first polarisation lies at 14° from a and the last perpendicular to the ab plane, 78° apart.", "Up to 9 eV, the mean ε₂, smoothed, has a peak of 9.8 at 2.9 eV.", "The mean index rises by 0.7411 from 656 to 486 nm, for an Abbe number of 2.6, which doesn't count, since the crystal absorbs at or near those wavelengths.", "Sunlight (AM1.5G) offers 15.1 mA/cm² above the band gap of 1.98 eV, of which a film 500 nm thick on a mirror, with no reflection at its front, absorbs 10.3 by direct transitions. With only the radiative loss of a perfect absorber with that gap, a film's efficiency would be 15.9%."]}, "run_times": {"this_property": ["HSE06 single point with band energies (8 atoms, 36 k-points, bands at 6 k-points, spin-polarised): 49 s on 16 vCPUs (AMD EPYC).", "r²SCAN+rVV10 single point with independent-particle optics, 2 runs (8 atoms, 200 k-points, spin-polarised): 47 s (1 k-point for the optics, 23 empty bands) and 4.7 min (50 empty bands) on 16 vCPUs (AMD EPYC).", "Together these used 1.7 vCPU-hours."]}}